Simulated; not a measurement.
{"formula": "V2(OH)2BrCl", "space_group": "P3m1", "property": "band gap", "method": {"name": "HSE06, without phonons or spin–orbit coupling", "program": "dft", "known_error": "In our tests on seven magnetic oxides of Ti or V, HSE06's gap was 0.9 to 2.2 eV wider than the measured one."}, "notes": ["Whether the gap is direct is judged in the zone of the magnetic cell, which is twice as large as the crystal's primitive cell and folds its bands.", "Excitations within a partly filled d shell can absorb light far below this gap.", "The remaining notes are on the crystal's structure and ground state.", "r²SCAN+U+rVV10 can choose the wrong magnetic order, or give one to a crystal that really has none."], "caution": "The crystal's structure or ground state is in some doubt; see the notes after the results.", "structure": {"cell": {"a": 3.438, "c": 10.718}, "sites": [["V", "1a", 0, 0, 0], ["V", "1b", "1/3", "2/3", 0.4854], ["O", "1c", "2/3", "1/3", 0.4019], ["O", "1c", "2/3", "1/3", 0.9168], ["H", "1c", "2/3", "1/3", 0.3117], ["H", "1c", "2/3", "1/3", 0.8266], ["Br", "1a", 0, 0, 0.6462], ["Cl", "1b", "1/3", "2/3", 0.1433]], "relaxed_in": "r²SCAN+U+rVV10 (U = 1 eV on V)", "starting_structure": "a calculated one from the Open Quantum Materials Database"}, "values": {"band_gap_eV": 3.76, "gap_type": "indirect", "least_direct_gap_eV": 3.96, "sizes_of_the_largest_moments_within_atomic_spheres_μB": {"V": 2.29}}, "ground_state": {"method": "r²SCAN+U+rVV10", "program": "dft", "energy_above_hull_meV_per_atom": 70, "band_gap_eV": 2.88, "magnetic_order": "antiferromagnetic", "kind_of_order_is_decided_in_this_method": false}, "notes_on_the_results": {"notes": ["The remaining notes are on the crystal's structure and ground state.", "The magnetic order is undecided, since the states that were compared may fill their orbitals differently.", "In its magnetic order, a distortion strains the crystal by up to 0.8% and shifts atoms by up to 0.03 Å, which is averaged out in the structure that is given."]}, "run_times": {"this_property": ["HSE06 single point with band energies (16 atoms, 30 k-points, bands at 9 k-points, spin-polarised): 88 s on 16 vCPUs (Intel Xeon)."]}}